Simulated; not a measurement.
{"formula": "CuInS2", "space_group": "I-42d", "property": "sound speeds, the Debye temperature, and rough estimates of the thermal conductivity", "method": {"name": "Christoffel's equation for sound, starting from the crystal as relaxed in BLYP", "program": "dft", "run_in": "BLYP", "by_quantity": ["Debye temperature, longitudinal speed of sound, transverse speed of sound: BLYP, from the elastic constants"], "in_general": "The elastic constants, from strained cells in the ground state's own method, give the speeds and the Debye temperature. Cahill's model gives the conductivity of a glass, and Slack's formula a rough one for the crystal, with no scattering calculated and the anharmonicity guessed from Poisson's ratio. In our test on 51 measured crystals, with r²SCAN's elastic constants, Slack's was typically off by a factor of 2.6, either way. The ground state's own program gives the stresses. Our own scripts fit the elastic constants to them, and apply the published formulas."}, "values": {"longitudinal_sound_speed_of_a_polycrystal_in_km/s": 4.49, "shear_sound_speed_of_a_polycrystal_in_km/s": 2.42, "Debye_mean_of_the_sound_speeds_in_km/s": 2.67, "highest_sound_speed_in_any_direction_in_km/s": 4.82, "lowest_sound_speed_in_any_direction_in_km/s": 1.88, "acoustic_impedance_of_a_polycrystal_in_MRayl": 19.4, "Debye_temperature_from_the_elastic_constants_in_K": 278, "least_lattice_thermal_conductivity_at_300_K_by_Cahill's_model_in_W/(m_K)": 0.6, "lattice_thermal_conductivity_at_300_K_by_Slack's_formula_in_W/(m_K)": null}, "structure": {"cell": {"a": 5.699, "c": 11.47}, "sites": [["Cu", "4a", 0, 0, 0], ["In", "4b", 0, 0, 0.5], ["S", "8d", 0.2227, 0.25, 0.125]], "relaxed_in": "BLYP", "starting_structure": "a measured one from the Crystallography Open Database"}, "notes_on_the_results": {"notes": ["Sound, from the elastic constants by the DFT code's BLYP: in a polycrystal 4.49 km/s lengthwise and 2.42 in shear, from a bulk modulus of 53.2 GPa, a shear modulus of 25.3 GPa and a density of 4.32 g/cm³. Its acoustic impedance is 19.4 MRayl.", "The three waves' speeds in km/s are 4.12, 2.87 and 2.84 along a; 4.15, 2.87 and 2.87 along c. Over all directions they range from 1.88 to 4.82.", "Debye temperature: 278 K, from a mean speed of 2.67 km/s, which is over the single crystal's directions and weights the slowest waves most.", "Cahill's model gives 0.60 W/(m K) at 300 K for the conductivity that its lattice would have as a glass, which is roughly the least that it could have.", "In BLYP it is a metal, whose electrons carry and scatter heat, so Slack's estimate is left out."]}, "run_times": {"this_calculation": ["BLYP relaxation in a fixed cell for the elastic constants, 4 runs (8 atoms, 12×12×12 k-mesh): from 37 s (5 steps) to 84 s (6 steps) on 16 vCPUs (AMD EPYC), summing to 3.9 min."]}}